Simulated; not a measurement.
{"formula": "CaScPt2Zn2", "space_group": "P-3m1", "property": "relaxed structure and formation energy", "method": {"name": "r²SCAN", "program": "our DFT code", "known_error": "On alloys and other crystals with few anions or none in our tests, it missed measured formation enthalpies by 0.05 eV per atom and volumes by 1.5% on average. Its competing phases and elements may have used any of our builds. Put on one zero, their energies agreed within 0.13 meV per atom in nine of ten, but about one magnetic run in fifty ended in another state."}, "notes": ["A learned potential took the relaxation's first steps, and DFT finished it. No distortion of lower symmetry was looked for, except any that an order of spins or orbitals brings, so the crystal may be unstable against one.", "The values with spin–orbit coupling rest on a further run, with no atom moved. All the others leave it out. In our tests on six compounds, our DFT code and VASP differed by 0.01 eV per atom on average in the coupling's effect on the formation energy.", "The hull is built from a list of measured and predicted phases of these elements, in the same method. Most of those were relaxed by a learned potential and then loosely by DFT, which in a few left the potential's cell as it was.", "In our tests the cohesive energies of 22 transition metals missed by 0.4 eV per atom on average, and a compound carries its elements' errors in proportion.", "The states at the Fermi level are averaged over about 0.1 eV.", "Our list of phases has no other structure of this formula, so none was compared."], "structure": {"cell": {"a": 4.355, "c": 7.005}, "sites": [["Ca", "1a", 0, 0, 0], ["Sc", "1b", 0, 0, 0.5], ["Pt", "2d", "1/3", "2/3", 0.2964], ["Zn", "2d", "1/3", "2/3", 0.7095]], "relaxed_in": "r²SCAN", "before_relaxation": {"source": "a calculated one from the Alexandria database", "space_group": "P-3m1", "cell": {"a": 4.43, "c": 6.853}, "sites": [["Ca", "1a", 0, 0, 0], ["Sc", "1b", 0, 0, 0.5], ["Pt", "2d", "1/3", "2/3", 0.2964], ["Zn", "2d", "1/3", "2/3", 0.7126]]}}, "values": {"formation_energy_eV_per_atom": -0.863, "energy_above_hull_meV_per_atom": 76, "cohesive_energy_eV_per_atom": 4.27, "band_gap_eV": 0.0, "states_at_fermi_level_per_eV_per_atom": 0.67, "unenhanced_sommerfeld_coefficient_mJ_per_K2_per_mol_of_atoms": 1.59, "density_g_per_cm3": 8.74, "volume_Å3_per_atom": 19.18, "magnetic_order": "none", "formation_energy_with_spin_orbit_eV_per_atom": -0.843, "band_gap_with_spin_orbit_eV": 0.0, "states_at_fermi_level_with_spin_orbit_per_eV_per_atom": 0.65, "dimensions_of_bonding": 3, "is_polar": false, "nearest_neighbours_Å": {"Pt–Zn": 2.51, "Sc–Pt": 2.89, "Ca–Zn": 3.23}, "neighbours": {"Ca": "6 Zn at 3.23 Å, 6 Pt at 3.26 Å and 2 Sc at 3.50 Å", "Sc": "6 Pt at 2.89 Å, 6 Zn at 2.91 Å and 2 Ca at 3.50 Å", "Pt": "4 Zn (3 at 2.51 and 1 at 2.89 Å), 3 Sc at 2.89 Å and 3 Ca at 3.26 Å", "Zn": "4 Pt (3 at 2.51 and 1 at 2.89 Å), 3 Sc at 2.91 Å and 3 Ca at 3.23 Å"}, "shortest_distances_of_other_pairs_Å": {"Pt–Pt": 3.8, "Zn–Zn": 3.86}, "lowest_mixture_of_other_formulas": [{"formula": "CaPtZn", "space_group": "Pnma", "share_of_atoms": 0.5, "formation_energy_eV_per_atom": -0.862, "structure_is_by_analogy": true}, {"formula": "ScPtZn", "space_group": "Cmcm", "share_of_atoms": 0.5, "formation_energy_eV_per_atom": -1.015, "structure_is_from": "the Materials Project"}], "energy_above_that_mixture_meV_per_atom": 76}, "notes_on_the_results": {"notes": ["The formation energy is relative to fcc Ca, hcp Sc (ferromagnetic in r²SCAN, unlike the real metal; the moments lower that metal by about 40 meV per Sc atom), fcc Pt and hcp Zn.", "No lower state came from starting with parallel or opposed spins. The first, coarse run had moments, which died in the relaxation."]}, "run_times": {"relaxation_and_ground_state": ["The learned potential PET-MAD, first guess at the structure, which DFT may not use (6 atoms): 14 s on 4 vCPUs (AMD EPYC).", "Our DFT code, r²SCAN single point, 9 runs: from 8 s (6 atoms, 384 k-points, light settings) to 28 s (12 atoms, 192 k-points, spin-polarised, light settings) on 4 vCPUs (Intel Xeon), summing to 2.2 min.", "Our DFT code, r²SCAN single point, 2 runs (12 atoms, spin-polarised, light settings): 17 s (160 k-points) and 31 s (256 k-points) on 16 vCPUs (Intel Xeon).", "Our DFT code, r²SCAN relaxation, 3 runs (6 atoms): from 9 s (847 k-points, 5 steps) to 16 s (450 k-points, spin-polarised, 6 steps) on 16 vCPUs (Intel Xeon), summing to 38 s.", "Our DFT code, r²SCAN single point with band energies (6 atoms, 450 k-points, bands at 254 k-points): 36 s on 4 vCPUs (Intel Xeon).", "Our DFT code, r²SCAN single point with density of states (6 atoms, 196 k-points, 1,568-point k-mesh for the density of states): 15 s on 4 vCPUs (Intel Xeon).", "Our DFT code, r²SCAN+SOC single point with density of states (6 atoms, 196 k-points, 1,568-point k-mesh for the density of states): 23 s on 16 vCPUs (Intel Xeon).", "Together these used 42 vCPU-minutes."]}}